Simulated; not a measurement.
{"formula": "La8Co3Pt", "space_group": "P1", "property": "electric field gradients and quadrupole couplings", "method": {"name": "r²SCAN", "program": "dft", "known_error": "These runs use the DFT code's usual PAW data, as the ground state did."}, "notes": ["The gradients are for atoms at rest. Vzz is the tensor's principal value of largest size. A coupling is the size of eQVzz/h, for the isotope's tabulated quadrupole moment Q (Stone, IAEA, INDC(NDS)-0833, 2021). A site's number counts its element's sites in the structure's order.", "Spin–orbit coupling is left out, which can move the gradients at and beside Pt. In our tests it moved some heavy elements' by next to nothing, and Bi's in Bi₂Se₃ by over half.", "We haven't compared a gradient at Pt with measurement, so the known error doesn't cover it.", "The gradients are those of the magnetic state, whose order, uneven filling of the orbitals or slight distortion can give a site a gradient or an asymmetry that the structure's symmetry forbids. Where it makes a site's atoms differ, the largest is given. An NQR line leaves out the hyperfine field of that order, which would split it.", "The remaining notes are on the crystal's structure and ground state.", "r²SCAN puts the magnetic metals Cr, Fe and Co too low in energy beside many of their compounds, so one that has been made can seem unstable, most of all where that element is among its competing phases."], "caution": "Some of these results are doubtful; see the notes after them.", "values": {"sites": {"La1": {"Vzz_1e21_V_per_m2": -8.12, "asymmetry": 0.88, "isotope": "139La", "quadrupole_coupling_size_MHz": 40.4, "highest_NQR_line_MHz": 7.95}, "La2": {"Vzz_1e21_V_per_m2": 19.1, "asymmetry": 0.27, "isotope": "139La", "quadrupole_coupling_size_MHz": 94.9, "highest_NQR_line_MHz": 20.2}, "La3": {"Vzz_1e21_V_per_m2": 5.81, "asymmetry": 0.77, "isotope": "139La", "quadrupole_coupling_size_MHz": 28.9, "highest_NQR_line_MHz": 5.8}, "La4": {"Vzz_1e21_V_per_m2": 10.9, "asymmetry": 0.67, "isotope": "139La", "quadrupole_coupling_size_MHz": 54.4, "highest_NQR_line_MHz": 11.1}, "La5": {"Vzz_1e21_V_per_m2": 8.5, "asymmetry": 0.8, "isotope": "139La", "quadrupole_coupling_size_MHz": 42.3, "highest_NQR_line_MHz": 8.46}, "La6": {"Vzz_1e21_V_per_m2": -6.78, "asymmetry": 0.91, "isotope": "139La", "quadrupole_coupling_size_MHz": 33.8, "highest_NQR_line_MHz": 6.59}, "La7": {"Vzz_1e21_V_per_m2": 15.5, "asymmetry": 0.51, "isotope": "139La", "quadrupole_coupling_size_MHz": 77.2, "highest_NQR_line_MHz": 16.1}, "La8": {"Vzz_1e21_V_per_m2": 6.77, "asymmetry": 0.98, "isotope": "139La", "quadrupole_coupling_size_MHz": 33.7, "highest_NQR_line_MHz": 6.48}, "Co1": {"Vzz_1e21_V_per_m2": 9.91, "asymmetry": 0.89, "isotope": "59Co", "quadrupole_coupling_size_MHz": 101, "highest_NQR_line_MHz": 19.7}, "Co2": {"Vzz_1e21_V_per_m2": 10.8, "asymmetry": 0.48, "isotope": "59Co", "quadrupole_coupling_size_MHz": 110, "highest_NQR_line_MHz": 22.9}, "Co3": {"Vzz_1e21_V_per_m2": 9.88, "asymmetry": 0.51, "isotope": "59Co", "quadrupole_coupling_size_MHz": 100, "highest_NQR_line_MHz": 20.9}, "Pt": {"Vzz_1e21_V_per_m2": -30.5, "asymmetry": 0.91, "Vzz_axis": "towards a neighbouring Co"}}}, "structure": {"cell": {"a": 6.514, "b": 7.158, "c": 8.041, "alpha": 70.18, "beta": 77.91, "gamma": 79.39}, "sites": [["La", "1a", 0, 0, 0], ["La", "1a", 0.0213, 0.8468, 0.4805], ["La", "1a", 0.097, 0.3185, 0.5008], ["La", "1a", 0.4427, 0.1901, 0.1652], ["La", "1a", 0.4535, 0.6948, 0.7644], ["La", "1a", 0.5836, 0.1432, 0.7219], ["La", "1a", 0.6093, 0.6594, 0.3258], ["La", "1a", 0.9318, 0.4913, 0.0087], ["Co", "1a", 0.4707, -0.0019, 0.492], ["Co", "1a", 0.5747, 0.8228, 1.0178], ["Co", "1a", 0.8157, 0.1236, 0.3289], ["Pt", "1a", 0.2276, 0.6363, 0.1713]], "relaxed_in": "r²SCAN", "starting_structure": "a calculated one from the Alexandria database"}, "ground_state": {"method": "r²SCAN", "program": "dft", "energy_above_hull_meV_per_atom": 88, "magnetic_order": "antiferromagnetic", "kind_of_order_is_decided_in_this_method": false}, "notes_on_the_results": {"notes": ["By Löwdin's projections in the DFT code, Pt's d orbitals hold 8.91 electrons, and dxy + dx²−y² − (dxz + dyz)/2 − dz² is +0.01, with z along the axis of Vzz. These counts move charge from anions to cations, so they compare only between sites with like neighbours, and to about 0.03 electron. A positive imbalance makes Vzz more positive, but uneven p orbitals, which aren't counted, often outweigh it.", "The gradient at Pt is what is left of large parts that cancel.", "At La1, La2, La3, La4, La5, La6, La7, La8, Co1, Co2 and Co3, a coarser mesh of k-points may change the gradient by up to a quarter, or by 0.04 × 10²¹ V/m² where it is small.", "Where the asymmetry is near 1, Vzz's sign and axis say little.", "The remaining notes are on the crystal's structure and ground state.", "The magnetic order is undecided, since the lowest states are too close to rank with confidence. DFT often gives a metal weak moments that the real one lacks, so this one's may not be real."]}, "run_times": {"this_property": ["r²SCAN single point with electric field gradients (24 atoms, 288 k-points, spin-polarised): 22 min on 60 vCPUs (Intel Xeon).", "r²SCAN single point with electric field gradients on a coarser k-mesh as a check (24 atoms, 144 k-points, spin-polarised): 11 min on 16 vCPUs (Intel Xeon).", "r²SCAN single point (24 atoms, 144 k-points, spin-polarised): 12 min on 16 vCPUs (AMD EPYC).", "Together these used 28 vCPU-hours."]}}